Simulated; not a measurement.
{"molecule": "Ni(MeCp)2", "what": "The cross section and rate for the ionisation of bis(methylcyclopentadienyl)nickel by electrons, with its polarisability, in the gas", "formula": "C12H14Ni", "ligands": {"MeCp": "methylcyclopentadienyl"}, "about": "Each species is calculated as one molecule in vacuum, in its lowest form found. Molecules are chosen to fill series, and some have never been made.", "series": ["The ions of M(MeCp)2, in the gas", "The ions of Ni(MeCp)X, in the gas", "The ions of NiX2, in the gas", "The ions of Ni(MeCp)₂₋ₙ(allyl)ₙ, in the gas", "The ions of Ni(MeCp)₂₋ₙHₙ, in the gas", "The ions of Ni(MeCp)₂₋ₙFₙ, in the gas", "The ions of Ni(MeCp)₂₋ₙ(OH)ₙ, in the gas"], "method": {"structure": "The lowest form found of the neutral, a triplet, from starts that the learned potential OrbMol-v2 proposed. It was relaxed in ωB97X-D3(BJ), in PySCF.", "cross_section": "The binary-encounter-Bethe (BEB) model of Kim and Rudd (Phys. Rev. A 50, 3954), a formula with no fitted constant, on the binding and kinetic energies of Hartree–Fock orbitals from PySCF 2.15.1. Those are in def2-TZVP. The level with the largest share (84%) of the orbital that ωB97X-D3(BJ)'s ion lacks is moved to ωB97M-V's vertical ionisation energy, as is any that lies above that, and the others keep Hartree–Fock's energies, which are often too deep. The rates depend strongly on those levels, so they're rougher than the peak. It's the total over all the ions that a collision gives, but leaves out excitation followed by autoionisation. Orbitals of like energies are listed together. Atoms beyond Ne have that basis uncontracted, and SBKJC core potentials, after Huo and Kim (Chem. Phys. Lett. 319, 576). Ionisation from those cores is left out.", "on_G₀W₀'s_levels": "The same sum, on ωB97X-D3(BJ)'s orbitals in that basis, with their binding energies from PySCF's G₀W₀ (density-fitted, by analytic continuation), and with no level moved. Each estimates a band of the photoelectron spectrum, without spin–orbit coupling, though beyond about 20 eV a real band often breaks up into satellites. Levels that DFT puts deeper than 40 eV only keep DFT's energies, and are marked so. A level's make-up is Löwdin's, in the free atoms' orbitals. Each spin has levels of its own, which only roughly stand for the ion's multiplets.", "dipole_and_polarisability": "ωB97M-V without its VV10 term, in PySCF, with all electrons in x2c-TZVPPall and diffuse functions. The polarisability is the electronic part alone, from the dipole in small static fields."}, "checks_against_measurements": ["On 1 measured peak cross section of a transition metal's compound, BEB on Hartree–Fock's levels is off by 0.30 Å² (2.0%), but that is too few to judge. BEB on G₀W₀'s levels is off by 9.7%.", "The rates, and the cross sections away from the peak, aren't checked.", "On 23 measured first photoelectron bands of transition metals' compounds (mostly closed shells), G₀W₀ is off by a mean of 0.25 eV (2.6%) and at most 0.7 eV, which passes the limit of 5% that was set beforehand. Their deeper levels aren't checked.", "On 16 measured polarisabilities (of hydrides, halides, three metallocenes and OsO4), ωB97M-V is off by a mean of 0.31 Å³ (3.6%), which passes the limit of 6% that was set beforehand, as do its trends. It had no case like this one, so this counts as unchecked."], "doubts": ["Some of these results are doubtful; see the notes after them."], "vertical_ionisation_energy_eV": {"ωB97M-V": 6.63, "PBE0-D3(BJ)": 6.47, "r²SCAN-D4": 6.13, "B2GP-PLYP-D3(BJ)": 6.65}, "Hartree–Fock_orbitals_[binding_eV,kinetic_eV,electrons]": [[7.3, 46.1, 2, "moved to the ionisation energy"], [8.6, 39.0, 2], [9.1, 28.9, 3], [9.3, 28.1, 1], [13.3, 45.0, 1], [13.4, 36.9, 3], [13.6, 28.3, 2], [13.8, 51.9, 1], [13.9, 40.0, 3], [14.4, 41.4, 1], [14.5, 37.0, 4], [14.6, 34.0, 2], [14.7, 36.6, 1], [14.8, 45.1, 1], [14.8, 61.5, 1], [15.1, 179.6, 2], [15.6, 28.2, 4], [15.6, 33.4, 1], [15.7, 43.0, 1], [15.9, 89.4, 1], [16.2, 32.8, 1], [16.7, 120.3, 1], [17.4, 206.4, 1], [17.5, 173.5, 2], [18.3, 32.0, 1], [18.4, 48.1, 1], [18.7, 59.3, 1], [19.0, 90.7, 1], [19.5, 36.5, 1], [19.6, 44.9, 1], [19.7, 51.3, 1], [19.9, 89.3, 1], [20.1, 36.8, 2], [20.1, 41.5, 1], [20.3, 75.2, 1], [20.3, 209.8, 2], [24.4, 40.3, 3], [24.6, 45.1, 1], [26.0, 41.9, 3], [26.1, 46.8, 1], [27.6, 38.5, 4], [32.0, 38.0, 4], [85.4, 125.4, 3], [91.7, 127.4, 2], [93.9, 127.9, 1], [132.0, 66.1, 1], [137.9, 66.9, 1], [305.5, 435.9, 24]], "BEB_cross_section_Å²": {"8 eV": 0.373, "10 eV": 1.44, "12 eV": 2.93, "15 eV": 5.27, "20 eV": 10.9, "30 eV": 19.5, "50 eV": 27.1, "70 eV": 28.9, "100 eV": 28.4, "200 eV": 23.1, "500 eV": 13.9, "1000 eV": 8.55}, "its_peak": {"eV": 77, "Å²": 29.0}, "BEB_rate_coefficient_for_Maxwellian_electrons_m³_per_s": {"kT = 2 eV": {"value": 1.7e-15, "with_the_methods'_highest_and_lowest_ionisation_energies": [1.7e-15, 2.1e-15]}, "kT = 3 eV": {"value": 9.2e-15, "with_the_methods'_highest_and_lowest_ionisation_energies": [9.1e-15, 1e-14]}, "kT = 5 eV": {"value": 4.6e-14, "with_the_methods'_highest_and_lowest_ionisation_energies": [4.5e-14, 4.9e-14]}, "kT = 10 eV": {"value": 2.1e-13, "with_the_methods'_highest_and_lowest_ionisation_energies": [2.1e-13, 2.1e-13]}}, "on_G₀W₀'s_levels": {"G₀W₀_levels_[binding_eV,kinetic_eV,electrons,make-up]": [[6.7, 78.5, 2, "86% C 2p"], [8.5, 31.6, 2, "94% C 2p"], [8.5, 218.9, 2, "94% Ni 3d"], [8.8, 73.1, 2, "70% C 2p, 27% Ni 3d"], [8.9, 30.7, 2, "95% C 2p"], [9.3, 218.7, 1, "90% Ni 3d"], [9.9, 220.5, 2, "90% Ni 3d"], [10.3, 220.6, 1, "88% Ni 3d"], [11.7, 114.1, 2, "52% C 2p, 34% Ni 3d"], [12.1, 65.9, 1, "62% C 2p, 22% H 1s"], [12.2, 28.8, 1, "87% C 2p"], [12.3, 38.1, 2, "72% C 2p, 25% H 1s"], [12.3, 41.5, 1, "71% C 2p, 25% H 1s"], [12.5, 34.9, 1, "83% C 2p"], [12.6, 41.0, 3, "85% C 2p"], [12.6, 43.6, 1, "80% C 2p"], [13.3, 36.4, 7, "72% C 2p, 24% H 1s"], [13.4, 97.6, 2, "47% C 2p, 34% Ni 3d"], [13.5, 35.6, 1, "66% C 2p, 25% H 1s"], [14.3, 44.6, 2, "62% C 2p, 25% H 1s"], [14.4, 30.4, 1, "61% C 2p, 33% H 1s"], [14.5, 27.3, 5, "70% C 2p, 22% H 1s"], [16.5, 32.9, 2, "62% C 2p, 22% H 1s"], [16.6, 36.9, 2, "60% C 2p, 20% H 1s"], [17.5, 34.3, 5, "52% C 2p, 24% H 1s"], [17.8, 36.4, 3, "51% C 2p, 23% C 2s"], [21.2, 40.7, 4, "46% C 2s, 30% C 2p"], [22.2, 42.4, 4, "55% C 2s, 30% C 2p"], [23.7, 38.8, 4, "57% C 2s, 23% C 2p"], [26.8, 38.6, 4, "65% C 2s, 25% C 2p"], [73.1, 125.0, 3, "100% Ni 3p", "DFT's"], [75.6, 126.3, 3, "100% Ni 3p", "DFT's"], [114.1, 65.8, 1, "98% Ni 3s", "DFT's"], [116.4, 66.3, 1, "98% Ni 3s", "DFT's"], [279.6, 435.4, 24, "99% C 1s", "DFT's"]], "BEB_cross_section_Å²": {"8 eV": 0.237, "10 eV": 1.29, "12 eV": 2.77, "15 eV": 6.23, "20 eV": 13.2, "30 eV": 23.4, "50 eV": 31.9, "70 eV": 33.8, "100 eV": 33.2, "200 eV": 27.0, "500 eV": 16.3, "1000 eV": 10.1}, "its_peak": {"eV": 76, "Å²": 33.9}, "BEB_rate_coefficient_for_Maxwellian_electrons_m³_per_s": {"kT = 2 eV": 1.7e-15, "kT = 3 eV": 9.8e-15, "kT = 5 eV": 5.2e-14, "kT = 10 eV": 2.5e-13}, "agreement": "Its first level, at 6.63 eV, is within 1% of ωB97M-V's vertical ionisation energy. Its peak is 17% above that on Hartree–Fock's levels, and its rate at kT = 3 eV is 7% above theirs."}, "in_ωB97M-V": {"dipole_moment_D": 0.44, "mean_polarisability_Å³": 22.8}, "atoms_in_ωB97X-D3(BJ)_Å": "Ni 0.000 0.000 0.000; C 1.988 0.142 0.899; C 1.926 -1.034 0.094; C 2.098 -2.449 0.567; C 1.684 -0.614 -1.248; C 1.600 0.808 -1.269; C 1.787 1.276 0.060; H 2.147 0.161 1.978; H 1.522 -3.148 -0.059; H 1.756 -2.564 1.607; H 3.156 -2.757 0.526; H 1.567 -1.278 -2.106; H 1.410 1.426 -2.146; H 1.766 2.317 0.383; C -1.602 -1.327 0.666; C -1.843 -0.957 -0.691; C -1.915 -1.888 -1.868; C -2.013 0.459 -0.719; C -1.881 0.957 0.610; C -1.628 -0.149 1.467; H -1.414 -2.341 1.020; H -1.272 -2.769 -1.717; H -1.590 -1.385 -2.792; H -2.945 -2.249 -2.028; H -2.200 1.055 -1.613; H -1.948 2.001 0.913; H -1.466 -0.102 2.544", "notes_on_the_results": {"doubts": ["In the reference determinant of B2GP-PLYP-D3(BJ), Ni(MeCp)2⁺ at the neutral's structure is a mixture of spins (⟨S²⟩ is 1.40, against 0.75 for a pure doublet), which makes B2GP-PLYP-D3(BJ) less sure."]}, "run_times": ["ωB97X-D3(BJ) relaxations of a neutral species, with its vibrations, and its single points in four functionals and with spin–orbit coupling, and its ions at that structure, its Hartree–Fock orbitals and its dipole in small fields, in PySCF (27 atoms): 3,468 s on 16 vCPUs (AMD EPYC).", "ωB97X-D3(BJ) single points of a neutral and its cation, with the neutral's Hartree–Fock orbitals and G0W0 levels, in PySCF (27 atoms): 1,062 s on 16 vCPUs (Intel Xeon)."]}